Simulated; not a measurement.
{"formula": "YCoPdGe2", "space_group": "I-4m2", "property": "altermagnetism and spin splitting", "method": {"name": "r²SCAN", "program": "dft", "known_error": "Its classing of a given order agreed with a second analysis for all 137 antiferromagnets in our tests, so it is as sure as the calculated order and structure."}, "notes": ["In the calculated order, spins are opposed in all of the Co–Co pairs at 4.12 Å and in none at 5.82 Å. The real crystal's pattern can be another.", "The remaining notes are on the crystal's structure and ground state.", "r²SCAN puts the magnetic metals Cr, Fe and Co too low in energy beside many of their compounds, so one that has been made can seem unstable, most of all where that element is among its competing phases.", "r²SCAN can give a metal moments that are too large, or that the real one lacks, and can choose the wrong order."], "structure": {"cell": {"a": 4.118, "c": 10.15}, "sites": [["Y", "2a", 0, 0, 0], ["Co", "2c", 0, 0.5, 0.25], ["Pd", "2d", 0, 0.5, 0.75], ["Ge", "4e", 0, 0, 0.3776]], "relaxed_in": "r²SCAN", "starting_structure": "a calculated one from the Alexandria database"}, "values": {"is_altermagnet": false, "largest_spin_moment_within_a_sphere_μB": 1.56}, "ground_state": {"method": "r²SCAN", "program": "dft", "energy_above_hull_meV_per_atom": 9, "magnetic_order": "antiferromagnetic"}, "notes_on_the_results": {"notes": ["It isn't an altermagnet, since a translation takes one spin's atoms to the other's, which makes the two spins' bands the same at every k-point. None of the orders that were searched is one."]}}